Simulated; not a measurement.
{"formula": "AlVO4", "space_group": "P-1", "property": "point defect", "of": {"defect": "interstitial V"}, "method": {"name": "r²SCAN supercell at one k-point, searched from several starting structures in PBEsol, corrected for its size, and set against HSE06's band edges", "program": "VASP 6.6.1, with our DFT code for the band edges and the permittivity, and pydefect 0.10.1 for the correction", "known_error": "This sort of defect wasn't checked systematically, but donors' levels deeper than 0.1 eV were 0.4 eV from measured ones on average, and anion vacancies' 0.6 eV; formation energies were 0.5 eV off for Schottky and Frenkel pairs, nearly all in halides, and a like calculation of neutral oxygen vacancies was 0.8 eV off."}, "notes": ["Charges from +5 to −1 were calculated, in a supercell of 108 atoms whose images lie 10.7 Å apart. There, at one mean-value k-point, away from Γ, VASP relaxed 35 defect structures with PBEsol, and then, with r²SCAN, the best at each charge that the defect held. A relaxation stops, often at its first step in the second functional, once it is predicted to gain under 4 meV more in the first or 8 meV in the second, and that gain is counted. One that runs out of steps may have up to 50 meV left. The size correction (after Kumagai and Oba) uses a static permittivity of 7.8 to 9.4 by axis.", "Only its likeliest places were calculated, so a lower one may have been missed. Only the nearest neighbours are listed, so longer bonds may be left out.", "The remaining notes are on the crystal's structure and ground state.", "In our tests on thirteen oxides of pentavalent V, the gap in r²SCAN was from 13% narrower than the measured one to 30% wider, and more often wider."], "caution": "Some of these results are doubtful; see the notes after them.", "values": {"stable_charges": null, "transition_levels": null, "formation_energy_with_fermi_level_at_valence_band_top_eV": null, "formation_energy_with_fermi_level_in_mid_gap_eV": null}, "structure": {"cell": {"a": 6.523, "b": 7.744, "c": 9.12, "alpha": 96.21, "beta": 107.21, "gamma": 101.43}, "sites": [["Al", "2i", 0.0372, 0.1926, 0.4924], ["Al", "2i", 0.2509, 0.8003, 0.0918], ["Al", "2i", 0.4609, 0.383, 0.7101], ["V", "2i", 0.0029, 0.4963, 0.7552], ["V", "2i", 0.196, 0.1002, 0.8438], ["V", "2i", 0.4831, 0.1997, 0.3751], ["O", "2i", 0.0426, 0.2007, 0.9255], ["O", "2i", 0.0492, 0.0233, 0.6427], ["O", "2i", 0.0492, 0.349, 0.3522], ["O", "2i", 0.1553, 0.3684, 0.6741], ["O", "2i", 0.1594, 0.5976, 0.9319], ["O", "2i", 0.2486, 0.6353, 0.2365], ["O", "2i", 0.2529, 0.7972, 0.5326], ["O", "2i", 0.2577, 0.935, 0.9342], ["O", "2i", 0.3546, 0.2267, 0.5239], ["O", "2i", 0.3582, 0.0093, 0.246], ["O", "2i", 0.4562, 0.2427, 0.8612], ["O", "2i", 0.4778, 0.3818, 0.2852]], "relaxed_in": "r²SCAN", "starting_structure": "a calculated one from the Materials Project"}, "ground_state": {"method": "r²SCAN", "program": "our DFT code", "energy_above_hull_meV_per_atom": 0, "magnetic_order": "none"}, "notes_on_the_results": {"notes": ["The band edges are HSE06's, by our DFT code, 4.7 eV apart. Aligned by the mean electrostatic potential, HSE06's valence-band top lies 0.73 eV below r²SCAN's, and its conduction-band bottom 0.53 eV above r²SCAN's, whose gap is 3.45 eV with the supercell's settings. Unless it is said below, a deep level stays put while those edges move, so its depth changes by that edge's shift.", "The defect's levels aren't settled, since at a charge of +5 a run didn't finish or didn't settle.", "The study goes on without counting those runs of the defect, so none of the numbers below is settled. As the Fermi level rises through the gap, the defect's charge goes from +5 to +4, then +3, then +2, then +1, then 0. (+5/+4) lies 0.38 eV above the valence-band top and 4.34 eV below the conduction-band bottom. (+4/+3) lies 0.78 eV above the valence-band top and 3.93 eV below the conduction-band bottom. (+3/+2) lies 1.97 eV above the valence-band top and 2.74 eV below the conduction-band bottom. (+2/+1) lies 2.84 eV above the valence-band top and 1.87 eV below the conduction-band bottom. (+1/0) lies 3.64 eV above the valence-band top and 1.07 eV below the conduction-band bottom.", "At a charge of +3, with two unpaired electrons and 83% of the atoms' spin on one V, it has 5 O at 1.88 to 2.04 Å. At a charge of +2, with one unpaired electron and 88% of the atoms' spin on two V, it has 5 O at 1.83 to 2.03 Å. At a charge of +4, with one unpaired electron and 81% of the atoms' spin on one V, it has 5 O at 1.76 to 2.04 Å. At a charge of +1, with two unpaired electrons and 58% of the atoms' spin on one V, it has 4 O at 1.94 to 2.10 Å. At a charge of +5, it has 5 O at 1.69 to 2.02 Å.", "Formation energy, not settled: 2.05 eV with the Fermi level in mid-gap (−5.80 eV at the valence-band top and 3.82 eV at the conduction-band bottom), under the conditions of growth that favour the defect most, with a chemical potential, counted from the element at 0 K, of −3.92 eV for V, in equilibrium with solid Al₂O₃ from the Materials Project and solid V₉O₁₇. Under the conditions that favour it least, it costs 2.21 eV more. Where the energy is below zero, the defect would form until it had moved the Fermi level.", "At a charge of +3 the defect can capture an electron from the conduction-band bottom, which frees 2.74 eV. Its luminescence isn't settled, since its levels aren't, so these numbers are only for information. The atoms then move, by 1.6 amu^½ Å in mass-weighted distance, and give 0.75 eV to phonons, so the emission peaks at 2.00 eV. Of that relaxation, 0.24 eV is the correction for the cell's size, mostly for the ions' polarisation beyond it. The motion and its forces are only those within the cell. By the forces that set off that motion, the phonons' mean energy is 75 meV, and so the Huang–Rhys factor is 9.9. That makes the band 0.56 eV wide at half its height in the cold, and 0.59 eV at 300 K. The two states' parabolas cross 1.3 eV up, which is the classical barrier to capture without light. Any error in HSE06's gap passes into these energies.", "At a charge of +5 at least one starting structure didn't settle, or rearranged the whole cell, and is left out. Where V has a partly filled d or f shell, its levels are less sure, since r²SCAN misplaces such a shell. At a charge of +5 the correction for the cell's size is 5.0 eV. It takes the charge as a point, and hasn't been tested here at so high a charge, so what rests on that state is less sure than usual.", "These further numbers aren't settled. A state at a charge of −1 isn't counted, since a carrier is too loosely held for this method to be trusted on its energy. If it is counted, then by r²SCAN's own states, at +5, +4, +3, +2, +1, 0 and −1, (0/−1) lies 0.01 eV below the conduction-band bottom. A carrier in a wide orbital is counted from its band edge there, and moves with it from r²SCAN to HSE06. The energy of so spread an electron depends on the cell. At its one k-point, the perfect crystal's lowest empty level lies 0.00 eV above the conduction-band bottom."]}, "run_times": {"this_property": ["Our DFT code, r²SCAN single point (36 atoms, 24 k-points): 8 s on 16 vCPUs (AMD EPYC).", "Our DFT code, HSE06 single point with band energies (36 atoms, 12 k-points, bands at 4 k-points): 3.2 min on 16 vCPUs (AMD EPYC).", "Our DFT code, r²SCAN single point with band energies (36 atoms, 60 k-points, bands at 4 k-points): 13 s on 16 vCPUs (AMD EPYC).", "Our DFT code, r²SCAN DFPT Γ-point phonons, permittivity and Born charges with their ground state (36 atoms, 24 k-points, further k-points of its own for the field's response): 1.7 min on 16 vCPUs (AMD EPYC).", "pydefect, finite-size charge corrections, 41 runs: 2 to 4 s each on 4 vCPUs, summing to 1.7 min.", "Its runs, timed or not, include those on the perfect crystal, and any on an element, but not those behind its hull of competing phases."]}}